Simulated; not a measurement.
{"formula": "MnNbSe4", "space_group": "P2/m", "property": "relaxed structure and formation energy", "method": {"name": "r²SCAN+rVV10", "program": "dft", "known_error": "On layered crystals in our tests, it missed measured formation enthalpies by 0.08 eV per atom and volumes by 1.9% on average. Its competing phases and elements may have used any of our builds. Put on one zero, their energies agreed within 0.13 meV per atom in nine of ten, but about one magnetic run in fifty ended in another state."}, "notes": ["A learned potential took the relaxation's first steps, and DFT finished it. No distortion of lower symmetry was looked for, except any that an order of spins or orbitals brings, so the crystal may be unstable against one.", "The hull is built from a list of measured and predicted phases of these elements, in the same method. Most of those were relaxed by a learned potential and then loosely by DFT, which in a few left the potential's cell as it was.", "In our tests the cohesive energies of 22 transition metals missed by 0.4 eV per atom on average, and a compound carries its elements' errors in proportion.", "The states at the Fermi level are averaged over about 0.1 eV.", "A label such as Se1 counts that element's sites, in the structure's order.", "The formation energy is relative to antiferromagnetic δ-Mn (lower in r²SCAN+rVV10 than its usual form), bcc Nb and trigonal Se.", "Our list of phases has no other structure of this formula, so none was compared.", "Without a U, r²SCAN+rVV10 can turn an insulating sulfide or selenide with moments into a metal, as r²SCAN did GaV₄S₈ in our tests, though most such metals had no gap in HSE06 either.", "r²SCAN+rVV10 can give a metal moments that are too large, or that the real one lacks, and can choose the wrong order."], "structure": {"cell": {"a": 6.24, "b": 3.568, "c": 6.025, "beta": 90.11}, "sites": [["Mn", "1a", 0, 0, 0], ["Nb", "1e", 0.5, 0.5, 0], ["Se", "2m", 0.3264, 0, 0.7426], ["Se", "2n", 0.1639, 0.5, 0.2448]], "relaxed_in": "r²SCAN+rVV10", "before_relaxation": {"source": "a calculated one from the Alexandria database", "space_group": "P2/m", "cell": {"a": 5.977, "b": 3.492, "c": 6.86, "beta": 90.11}, "sites": [["Mn", "1a", 0, 0, 0], ["Nb", "1e", 0.5, 0.5, 0], ["Se", "2m", 0.319, 0, 0.7639], ["Se", "2n", 0.1515, 0.5, 0.2241]]}}, "values": {"formation_energy_eV_per_atom": -0.789, "energy_above_hull_meV_per_atom": 58, "cohesive_energy_eV_per_atom": 4.3, "band_gap_eV": 0.0, "states_at_fermi_level_per_eV_per_atom": 0.35, "unenhanced_sommerfeld_coefficient_mJ_per_K2_per_mol_of_atoms": 0.83, "density_g_per_cm3": 5.74, "volume_Å3_per_atom": 22.35, "magnetic_order": "ferromagnetic", "kind_of_order_is_decided_in_this_method": true, "net_moment_μB_per_formula_unit": 3.92, "dimensions_of_bonding": 2, "is_polar": false, "nearest_neighbours_Å": {"Mn–Se": 2.53, "Nb–Se": 2.57}, "neighbours": {"Mn": "6 Se (4 at 2.53 and 2 at 2.56 Å) [MnSe₆ octahedron]", "Nb": "6 Se (2 at 2.57 and 4 at 2.60 Å) [NbSe₆ octahedron, angles 87 to 93°]", "Se1": "1 Mn at 2.56 Å and 2 Nb at 2.60 Å", "Se2": "2 Mn at 2.53 Å and 1 Nb at 2.57 Å"}, "shortest_distances_of_other_pairs_Å": {"Mn–Mn": 3.57, "Nb–Nb": 3.57, "Mn–Nb": 3.59}, "lowest_mixture_of_other_formulas": [{"formula": "MnSe2", "space_group": "P-3m1", "share_of_atoms": 0.5, "formation_energy_eV_per_atom": -0.685, "structure_is_by_analogy": true}, {"formula": "NbSe2", "space_group": "P6_3/mmc", "share_of_atoms": 0.5, "formation_energy_eV_per_atom": -1.009, "structure_is_from": "the Materials Project"}], "energy_above_that_mixture_meV_per_atom": 58}, "notes_on_the_results": {"notes": ["Through its 6 Se, Mn shares edges with 2 Mn and 4 Nb. Through its 6 Se, Nb shares edges with 4 Mn and 2 Nb.", "The strongest bonds, judged by their lengths, form layers, and the shortest contact between those is Se–Se at 3.63 Å.", "The MnSe₂ in the mixture lies 50 meV per atom below a measured form, which is in space group Pa-3 (COD 1010097)."]}, "run_times": {"relaxation_and_ground_state": ["The learned potential PET-OMat, first guess at the structure, which DFT may not use (6 atoms): 10 s on 4 vCPUs (AMD EPYC).", "r²SCAN+rVV10 single point, 8 runs (6 atoms, spin-polarised): from 12 s (240 k-points, light settings) to 19 s (224 k-points, light settings) on 4 vCPUs, summing to 1.9 min.", "r²SCAN+rVV10 single point, 16 runs (spin-polarised, light settings): from 6 s (6 atoms, 250 k-points) to 33 s (24 atoms, 64 k-points) on 16 vCPUs (AMD EPYC), summing to 2.9 min.", "r²SCAN+rVV10 relaxation, 6 runs (spin-polarised): from 20 s (6 atoms, 252 k-points, 7 steps) to 55 s (12 atoms, 320 k-points, 6 steps) on 16 vCPUs (AMD EPYC), summing to 3.6 min.", "r²SCAN+rVV10 single point with band energies (6 atoms, 640 k-points, bands at 452 k-points, spin-polarised): 24 s on 16 vCPUs (AMD EPYC).", "Together these used 2.0 vCPU-hours."]}}